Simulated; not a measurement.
{"formula": "RbBaYCl6", "space_group": "P-31c", "property": "effective masses", "method": {"name": "r²SCAN+rVV10 without spin–orbit coupling or phonons, as the bare bands' conductivity masses, averaged over each edge's carriers at 300 K", "program": "The DFT code and BoltzTraP2 26.3.1"}, "notes": ["A carrier's mass is the harmonic mean over directions.", "The distance to the next band is the least at one k-point, among the states within 0.1 eV of the edge.", "The remaining notes are on the crystal's structure and ground state.", "The gap of a halide in r²SCAN+rVV10 is typically 25 to 35% too narrow, by our tests."], "caution": "Some of these results are doubtful; see the notes after them.", "values": {"electron_mass_mₑ": 3.8, "electron_masses_by_direction_mₑ": {"in the ab plane": 3.1, "along c": 7.5}, "electron_density_of_states_mass_mₑ": 6.3, "effective_density_of_conduction_states_at_300_K_per_cm3": 4e+20, "conduction_bottom_at": "M", "distance_to_the_next_conduction_band_eV": 0.0, "hole_mass_mₑ": 5.0, "hole_masses_by_direction_mₑ": {"in the ab plane": 11, "along c": 2.4}, "hole_density_of_states_mass_mₑ": 7.0, "effective_density_of_valence_states_at_300_K_per_cm3": 4.7e+20, "valence_top_at": "Γ", "distance_to_the_next_valence_band_eV": 0.0}, "structure": {"cell": {"a": 7.643, "c": 12.353}, "sites": [["Rb", "2b", 0, 0, 0], ["Ba", "2c", "1/3", "2/3", 0.25], ["Y", "2d", "2/3", "1/3", 0.25], ["Cl", "12i", 0.0415, 0.3883, 0.6293]], "relaxed_in": "r²SCAN+rVV10", "starting_structure": "a calculated one from the Alexandria database"}, "ground_state": {"method": "r²SCAN+rVV10", "program": "dft", "energy_above_hull_meV_per_atom": 82, "magnetic_order": "none"}, "notes_on_the_results": {"notes": ["A check of the slopes at some points suggests that the interpolation makes the holes about 11% too heavy."], "on_the_method": {"known_error": "We have no test on bands as narrow as its electrons' and holes', whose masses depend strongly on the functional, and whose real carriers often hop as small polarons."}}, "run_times": {"this_property": ["r²SCAN+rVV10 single point with band energies, 5 runs (18 atoms, 18 k-points): from 13 s (bands at 24 k-points) to 58 s (bands at 320 k-points) on 16 vCPUs, summing to 3.0 min.", "BoltzTraP2, band interpolation and Boltzmann transport (18 atoms, 19 bands, 328 irreducible k-points): 5 s on 4 vCPUs (AMD EPYC).", "Together these used 48 vCPU-minutes."]}}